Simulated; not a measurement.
{"formula": "Na3Sc3MoO8", "space_group": "C2/m", "property": "relaxed structure and formation energy", "method": {"name": "r²SCAN+U (U = 2.7 eV on Mo)", "program": "our DFT code", "known_error": "On oxides and halides with a U in our tests, it missed measured formation enthalpies by 0.03 eV per atom and volumes by 1% on average. Its competing phases and elements may have used any of our builds. Put on one zero, their energies agreed within 0.13 meV per atom in nine of ten, but about one magnetic run in fifty ended in another state."}, "notes": ["A learned potential took the relaxation's first steps, and DFT finished it. No distortion of lower symmetry was looked for, except any that an order of spins or orbitals brings, so the crystal may be unstable against one.", "The hull is built from a list of measured and predicted phases of these elements, in the same method. Most of those were relaxed by a learned potential and then loosely by DFT, which in a few left the potential's cell as it was.", "The energies of the metals with a U, and of O₂, F₂ and Cl₂, each have a shift that is fitted to measured formation enthalpies.", "A label such as Na1 counts that element's sites, in the structure's order.", "The formation energy is relative to bcc Na, hcp Sc (ferromagnetic in r²SCAN, unlike the real metal; the moments lower that metal by about 40 meV per Sc atom), Mo's fitted energy and O₂'s fitted energy.", "Our list of phases has no other structure of this formula, so none was compared.", "In r²SCAN+U, our DFT code puts Mo₂O₃, of which our lists have no measured sample, 0.2 eV per Mo below a mixture of Mo and MoO₂, with the metal at its fitted energy. VASP, whose U acts on other orbitals, puts it 0.1 eV above. So the energy of a reaction in which trivalent Mo changes its valence is unsure by a few tenths of an eV per Mo, which can bear on the energy above the hull. The U also works against Mo–Mo bonds, and removes the pairs of MoO₂'s measured structure.", "Its gap is called direct or indirect in the zone of the magnetic cell, which is twice as large as the crystal's primitive cell and folds its bands.", "The gap in r²SCAN+U may be too narrow, but a U on Mo or W can also open a gap in a crystal that is really a metal.", "r²SCAN+U can choose the wrong magnetic order, or give one to a crystal that really has none.", "With a U, an order of the d orbitals can distort a crystal far more than it really does."], "caution": "Some of these results are doubtful; see the notes after them.", "values": {"formation_energy_eV_per_atom": -2.937, "energy_above_hull_meV_per_atom": 46, "band_gap_eV": 1.55, "gap_is_direct": false, "least_direct_gap_eV": 1.57, "density_g_per_cm3": 3.81, "volume_Å3_per_atom": 12.44, "magnetic_order": "antiferromagnetic", "kind_of_order_is_decided_in_this_method": true, "net_moment_μB_per_formula_unit": 0.0, "dimensions_of_bonding": 3, "is_polar": false, "nearest_neighbours_Å": {"Mo–O": 2.03, "Sc–O": 2.11, "Na–O": 2.42}, "neighbours": {"Na1 and Na2": "6 O at 2.42 to 2.46 Å [NaO₆ octahedron, angles 76 to 104°]", "Sc1 and Sc2": "6 O at 2.11 to 2.15 Å [ScO₆ octahedron, angles 80 to 100°]", "Mo": "6 O (4 at 2.03 and 2 at 2.11 Å) [MoO₆ octahedron, angles 84 to 96°]", "O1 and O3": "1 Mo at 2.03 to 2.11 Å, 2 Sc at 2.11 to 2.15 Å and 2 Na at 2.42 to 2.45 Å", "O2": "3 Sc at 2.12 Å and 3 Na (2 at 2.42 and 1 at 2.46 Å)"}, "shortest_distances_of_other_pairs_Å": {"Na–Na": 3.13, "Sc–Sc": 3.13, "Sc–Mo": 3.13, "Na–Sc": 3.27, "Na–Mo": 3.27}, "lowest_mixture_of_other_formulas": [{"formula": "NaScO2", "space_group": "R-3m", "share_of_atoms": 0.444, "formation_energy_eV_per_atom": -3.188, "structure_is_from": "the Materials Project"}, {"formula": "Sc2O3", "space_group": "Ia-3", "share_of_atoms": 0.222, "formation_energy_eV_per_atom": -3.946, "structure_is_from": "the Materials Project"}, {"formula": "NaMoO2", "space_group": "R-3m", "share_of_atoms": 0.178, "formation_energy_eV_per_atom": -1.982, "structure_is_from": "the Materials Project"}, {"formula": "Na2MoO4", "space_group": "Fd-3m", "share_of_atoms": 0.156, "formation_energy_eV_per_atom": -2.158, "structure_is_from": "the Materials Project"}], "energy_above_that_mixture_meV_per_atom": 46}, "structure": {"cell": {"a": 10.95, "b": 6.264, "c": 6.532, "beta": 123.62}, "sites": [["Na", "2a", 0, 0, 0], ["Na", "4e", 0.25, 0.25, 0], ["Sc", "2d", 0, 0.5, 0.5], ["Sc", "4f", 0.25, 0.25, 0.5], ["Mo", "2c", 0, 0, 0.5], ["O", "4i", 0.2308, 0, 0.6971], ["O", "4i", 0.2677, 0, 0.2987], ["O", "8j", 0.0152, 0.2389, 0.3053]], "relaxed_in": "r²SCAN+U (U = 2.7 eV on Mo)", "before_relaxation": {"source": "a calculated one from the Alexandria database", "space_group": "R-3m", "cell": {"a": 6.356, "c": 16.616}, "sites": [["Na", "9d", 0.5, 0, 0.5], ["Sc", "9e", 0.5, 0, 0], ["Mo", "3a", 0, 0, 0], ["O", "6c", 0, 0, 0.2669], ["O", "18h", 0.1622, 0.8378, 0.065]]}}, "notes_on_the_results": {"notes": ["The crystal's structure is within 0.1 Å of space group R-3m.", "The crystal's relaxation began in space group R-3m with 15 atoms in the primitive cell, and didn't keep that symmetry.", "Through its 6 O, each Na shares edges with 4 Na, 4 Sc and 2 Mo, and corners with 6 Sc. Through its 6 O, each Sc shares edges with 4 Na, 4 Sc and 2 Mo, and corners with 6 Na. Through its 6 O, Mo shares edges with 6 Na and 6 Sc.", "Occupations of the d shells' natural orbitals, out of 1 for each spin, with U = 2.7 eV on Mo: Mo, majority 0.98 × 2, 0.38, 0.35, 0.27 and minority 0.34, 0.33, 0.21, 0.17 × 2.", "The electrons with a U may settle in several states, and this is the lowest that a search found in this cell. The orbitals with a U have less symmetry than the starting structure, and the atoms were free to follow."]}, "run_times": {"relaxation_and_ground_state": ["The learned potential PET-MAD, first guess at the structure, which DFT may not use (15 atoms): 14 s on 4 vCPUs (AMD EPYC).", "Our DFT code, r²SCAN+U single point, 11 runs: from 9 s (15 atoms, 48 k-points, light settings) to 25 s (30 atoms, 18 k-points, spin-polarised, light settings) on 4 vCPUs (Intel Xeon), summing to 3.4 min.", "Our DFT code, r²SCAN+U single point, 6 runs (30 atoms, spin-polarised): from 10 s (30 k-points, light settings) to 36 s (100 k-points) on 16 vCPUs (Intel Xeon), summing to 2.0 min.", "Our DFT code, r²SCAN+U search for the lowest filling of the orbitals, 3 runs (spin-polarised, light settings): from 45 s (30 atoms, 8 k-points) to 1.8 min (15 atoms, 16 k-points) on 4 vCPUs (Intel Xeon), summing to 3.9 min.", "Our DFT code, r²SCAN+U relaxation, 4 runs (15 atoms, spin-polarised): from 16 s (48 k-points, 7 steps) to 46 s (4×4×4 k-mesh, 11 steps) on 16 vCPUs (Intel Xeon), summing to 1.7 min.", "Our DFT code, r²SCAN+U single point with band energies, 2 runs (30 atoms, 100 k-points, spin-polarised): 58 s (bands at 84 k-points) and 86 s (bands at 45 k-points) on 16 vCPUs (Intel Xeon).", "Together these used 2.1 vCPU-hours."]}}